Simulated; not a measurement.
{"formula": "Pb2InI5", "space_group": "I4/mcm", "property": "electric field gradients and quadrupole couplings", "method": {"name": "r²SCAN+rVV10", "program": "dft", "known_error": "In our tests on 74 crystals, 83 quadrupole couplings of various elements lay typically 10% from the measured ones, and within 25% four times in five, though small ones can be far off."}, "notes": ["The gradients are for atoms at rest. Vzz is the tensor's principal value of largest size. A coupling is the size of eQVzz/h, for the isotope's tabulated quadrupole moment Q (Stone, IAEA, INDC(NDS)-0833, 2021). A site's number counts its element's sites in the structure's order.", "Spin–orbit coupling is left out, which can move the gradients at and beside Pb, In and I. In our tests it moved some heavy elements' by next to nothing, and Bi's in Bi₂Se₃ by over half.", "We haven't compared a gradient at Pb with measurement, so the known error doesn't cover it.", "The remaining notes are on the crystal's structure and ground state.", "Without spin–orbit coupling, the gap in r²SCAN+rVV10 of a halide of Tl or Pb is typically about 10% too narrow.", "With spin–orbit coupling a gap in r²SCAN+rVV10 is usually too narrow, so it needn't be nearer the real one than the gap without."], "structure": {"cell": {"a": 8.856, "c": 15.089}, "sites": [["Pb", "8h", 0.1605, 0.6605, 0], ["In", "4a", 0, 0, 0.25], ["I", "4c", 0, 0, 0], ["I", "16l", 0.1565, 0.6565, 0.3575]], "relaxed_in": "r²SCAN+rVV10", "starting_structure": "a calculated one from the Materials Project"}, "values": {"sites": {"Pb": {"Vzz_1e21_V_per_m2": 13.6, "asymmetry": 0.5}, "In": {"Vzz_1e21_V_per_m2": 0.24, "asymmetry": 0.0, "isotope": "115In", "quadrupole_coupling_size_MHz": 4.4, "highest_NQR_line_MHz": 0.733}, "I1": {"Vzz_1e21_V_per_m2": -22.7, "asymmetry": 0.0, "Vzz_axis": "along c", "isotope": "127I", "quadrupole_coupling_size_MHz": 377, "highest_NQR_line_MHz": 113}, "I2": {"Vzz_1e21_V_per_m2": 10.6, "asymmetry": 0.36, "Vzz_axis": "towards a neighbouring Pb", "isotope": "127I", "quadrupole_coupling_size_MHz": 176, "highest_NQR_line_MHz": 51.5}}}, "ground_state": {"method": "r²SCAN+rVV10", "program": "dft", "energy_above_hull_meV_per_atom": 16, "magnetic_order": "none"}, "notes_on_the_results": {"notes": ["By Löwdin's projections, I1's p orbital along the axis of Vzz holds 1.85 electrons, and the two across it 1.69 each on average; I2's p orbital along the axis of Vzz holds 1.70 electrons, and the two across it 1.78 each on average. These counts move charge from anions to cations, so they compare only between sites with like neighbours, and to about 0.03 electron. In our tests an imbalance of under 0.2 electron followed the gradient poorly."]}, "run_times": {"this_property": ["r²SCAN+rVV10 single point with electric field gradients (16 atoms, 75 k-points): 28 s on 4 vCPUs (AMD EPYC).", "r²SCAN+rVV10 single point (16 atoms, 75 k-points): 39 s on 4 vCPUs (AMD EPYC).", "Together these used 4.5 vCPU-minutes."]}}